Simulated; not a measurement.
{"formula": "BaSO4", "space_group": "Pnma", "property": "relaxed structure and ground state", "method": {"name": "revPBE", "program": "dft", "in_general": "The crystal is relaxed with density functional theory in a plane-wave PAW code, using revPBE, a GGA functional, with spin. DFT starts from a learned potential's guess (PET-MAD or PET-OMat) where that lies near the starting structure, and from the starting structure too where the guess goes far. A few collinear magnetic orders are tried wherever a moment survives, and the relaxation keeps the starting symmetry unless such an order lowers it. All this is at 0 K, for perfectly ordered crystals, without zero-point energy, spin–orbit coupling, a Hubbard U or long-range dispersion forces."}, "values": {"volume_Å3_per_atom": 15.8, "density_g_per_cm3": 4.09, "formation_energy_eV_per_atom": -2.076, "band_gap_eV": 5.95, "least_direct_gap_eV": 6.02, "magnetic_order": "none"}, "structure": {"cell": {"a": 9.104, "b": 5.657, "c": 7.364}, "sites": [["Ba", "4c", 0.1867, 0.25, 0.156], ["S", "4c", 0.0612, 0.25, 0.6894], ["O", "4c", 0.1796, 0.25, 0.5481], ["O", "4c", 0.4115, 0.25, 0.8905], ["O", "8d", 0.0799, 0.0336, 0.8086]], "relaxed_in": "revPBE", "starting_structure": "a measured one from the Crystallography Open Database", "before_relaxation": {"space_group": "Pnma", "cell": {"a": 8.881, "b": 5.454, "c": 7.157}, "sites": [["Ba", "4c", 0.1845, 0.25, 0.1584], ["S", "4c", 0.0625, 0.25, 0.691], ["O", "4c", 0.1824, 0.25, 0.5501], ["O", "4c", 0.412, 0.25, 0.8927], ["O", "8d", 0.0806, 0.0301, 0.8111]]}}, "measured": ["Measured at 293 K: a = 8.881 Å, b = 5.454 Å and c = 7.157 Å (Paulsen et al., Zeitschrift für Kristallographie - New Crystal Structures, 2023; COD 8107510). The relaxed volume is 9.4% larger. In the measured cell, the relaxed fractional coordinates put every atom within 0.03 Å of its measured place."], "notes_on_the_results": {"notes": ["Relaxed BaSO₄: space group Pnma, 24 atoms in the primitive cell, 15.80 Å³ per atom, 4.09 g/cm³", "Neighbours: Ba has 12 O at 2.83 to 3.43 Å. S has 4 O (1 at 1.48, 1 at 1.50 and 2 at 1.52 Å). O1 has 1 S at 1.50 Å and 3 Ba (1 at 2.89 and 2 at 3.18 Å). O2 has 1 S at 1.48 Å and 3 Ba (1 at 2.83 and 2 at 3.43 Å). O3 has 1 S at 1.52 Å and 3 Ba (1 at 2.89, 1 at 2.92 and 1 at 3.00 Å). The shortest Ba–S distance is 3.62 Å.", "Formation energy: −2.076 eV per atom, from bcc Ba (space group Im-3m), orthorhombic S₈ (space group Fddd) and O₂ molecules.", "Magnetism: no moments survive from a start with parallel spins.", "Band gap (revPBE): 5.95 eV, indirect, from a point near k = (0, 0, 0.35) to Γ. The least direct gap is 6.02 eV, at Γ. Here k is in the reciprocal axes of the conventional cell."]}, "run_times": {"this_calculation": ["The learned potential PET-MAD, first guess at the structure, which DFT may not use (24 atoms): 11 s on 4 vCPUs (Intel Xeon).", "revPBE single point, 2 runs (24 atoms): 13 s (96 k-points) and 28 s (36 k-points, spin-polarised) on 4 vCPUs (AMD EPYC).", "revPBE relaxation (24 atoms, 36 k-points, 9 steps): 67 s on 4 vCPUs (AMD EPYC).", "revPBE single point with band energies (24 atoms, 24 k-points, bands at 55 k-points): 11 s on 16 vCPUs (AMD EPYC).", "revPBE single point with band energies, 2 runs (24 atoms, 24 k-points): 6 s (bands at 7 k-points) and 11 s (bands at 22 k-points) on 4 vCPUs (AMD EPYC).", "Together these used 12 vCPU-minutes."]}}